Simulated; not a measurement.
{"molecule": "SiEt3", "what": "The cross section and rate for the ionisation of triethylsilicon by electrons, with its polarisability, in the gas", "formula": "C6H15Si", "ligands": {"Et": "ethyl"}, "about": "Each species is calculated as one molecule in vacuum, in its lowest form found. Molecules are chosen to fill series, and some have never been made.", "series": ["The ions of MEt3, in the gas", "The ions of SiEt2X, in the gas", "The ions of SiX3, in the gas", "The ions of SiH₃₋ₙEtₙ, in the gas", "The ions of SiMe₃₋ₙEtₙ, in the gas", "The ions of SiEtₙ, in the gas", "The ions of SiEt₃₋ₙFₙ, in the gas", "The ions of SiEt₃₋ₙClₙ, in the gas", "The ions of SiEt₃₋ₙ(NMe2)ₙ, in the gas", "The ions of SiEt₃₋ₙ(OMe)ₙ, in the gas"], "method": {"structure": "The lowest form found of the neutral, a doublet, from starts that the learned potential OrbMol-v2 proposed. It was relaxed in ωB97X-D3(BJ), in PySCF.", "cross_section": "The binary-encounter-Bethe (BEB) model of Kim and Rudd (Phys. Rev. A 50, 3954), a formula with no fitted constant, on the binding and kinetic energies of Hartree–Fock orbitals from PySCF 2.15.1. Those are in def2-TZVP. The level with the largest share (96%) of the orbital that ωB97X-D3(BJ)'s ion lacks is moved to ωB97M-V's vertical ionisation energy, as is any that lies above that, and the others keep Hartree–Fock's energies, which are often too deep. The rates depend strongly on those levels, so they're rougher than the peak. It's the total over all the ions that a collision gives, but leaves out excitation followed by autoionisation. Orbitals of like energies are listed together. Atoms beyond Ne have that basis uncontracted, and SBKJC core potentials, after Huo and Kim (Chem. Phys. Lett. 319, 576). Ionisation from those cores is left out.", "on_G₀W₀'s_levels": "The same sum, on ωB97X-D3(BJ)'s orbitals in that basis, with their binding energies from PySCF's G₀W₀ (density-fitted, by analytic continuation), and with no level moved. Each estimates a band of the photoelectron spectrum, without spin–orbit coupling, though beyond about 20 eV a real band often breaks up into satellites. Levels that DFT puts deeper than 40 eV only keep DFT's energies, and are marked so. A level's make-up is Löwdin's, in the free atoms' orbitals. Each spin has levels of its own, which only roughly stand for the ion's multiplets.", "dipole_and_polarisability": "ωB97M-V without its VV10 term, in PySCF, with all electrons in x2c-TZVPPall and diffuse functions. The polarisability is the electronic part alone, from the dipole in small static fields."}, "checks_against_measurements": ["On 13 measured peak cross sections of main-group molecules (etchants, CO2 and halides of Si, Ga, Ge and Sn), BEB on Hartree–Fock's levels is off by a mean of 1.54 Å² (20.6%), and it misses the limits that were set beforehand (20% in values, 50% in their differences, and 85% of those with the right sign). Its mean signed error is -9.8%, and its largest is 3.71 Å². Its differences between related molecules are 38% off, and 10 of the 11 that are clearly not zero have the right sign. On those 13, BEB on G₀W₀'s levels is off by 22.7%, and misses the limits too. On 7 more (alcohols, oxides of nitrogen and C2H2), which are too few to judge, the two are off by 12.5% and 20.6%, or 16.1% and 19.5% with a rough value for SiMe4.", "The rates, and the cross sections away from the peak, aren't checked.", "On 240 measured photoelectron bands up to 20 eV, of 50 small closed-shell molecules with no metal (matched in order), G₀W₀ is off by a mean of 0.24 eV (1.6%) and at most 1.0 eV, which passes the limit of 3% that was set beforehand. On 58 measured first bands of closed shells, many with heavy atoms, G₀W₀ is off by a mean of 0.15 eV (1.3%) and at most 0.5 eV, which passes the limit of 3% that was set beforehand. Radicals' aren't checked.", "On 16 measured polarisabilities (of hydrides, halides, three metallocenes and OsO4), ωB97M-V is off by a mean of 0.31 Å³ (3.6%), which passes the limit of 6% that was set beforehand, as do its trends. It had no case like this one, so this counts as unchecked."], "vertical_ionisation_energy_eV": {"ωB97M-V": 6.89, "PBE0-D3(BJ)": 7.05, "r²SCAN-D4": 7.09, "B2GP-PLYP-D3(BJ)": 6.99, "CCSD(T)": 7.07}, "Hartree–Fock_orbitals_[binding_eV,kinetic_eV,electrons]": [[8.1, 18.4, 1, "moved to the ionisation energy"], [10.9, 29.9, 4], [13.0, 28.4, 2], [13.4, 27.2, 4], [13.7, 27.6, 2], [13.7, 31.8, 3], [14.1, 29.7, 1], [14.5, 29.5, 2], [15.4, 26.0, 4], [16.0, 24.2, 2], [16.4, 22.6, 2], [16.7, 22.4, 2], [17.0, 21.2, 1], [17.6, 20.3, 1], [22.5, 33.3, 4], [23.2, 30.7, 2], [27.4, 34.6, 4], [28.0, 31.7, 2], [305.1, 435.9, 12]], "BEB_cross_section_Å²": {"8 eV": 0.252, "10 eV": 0.687, "12 eV": 1.27, "15 eV": 2.96, "20 eV": 7.48, "30 eV": 14.0, "50 eV": 19.3, "70 eV": 20.2, "100 eV": 19.4, "200 eV": 15.1, "500 eV": 8.7, "1000 eV": 5.23}, "its_peak": {"eV": 70, "Å²": 20.2}, "BEB_rate_coefficient_for_Maxwellian_electrons_m³_per_s": {"kT = 2 eV": {"value": 9e-16, "with_the_methods'_highest_and_lowest_ionisation_energies": [8.1e-16, 9e-16]}, "kT = 3 eV": {"value": 5.2e-15, "with_the_methods'_highest_and_lowest_ionisation_energies": [4.9e-15, 5.2e-15]}, "kT = 5 eV": {"value": 2.9e-14, "with_the_methods'_highest_and_lowest_ionisation_energies": [2.8e-14, 2.9e-14]}, "kT = 10 eV": {"value": 1.4e-13, "with_the_methods'_highest_and_lowest_ionisation_energies": [1.4e-13, 1.4e-13]}}, "on_G₀W₀'s_levels": {"G₀W₀_levels_[binding_eV,kinetic_eV,electrons,make-up]": [[7.4, 18.7, 1, "67% Si 3p"], [10.2, 30.7, 3, "64% C 2p"], [10.4, 30.0, 1, "63% C 2p"], [12.4, 29.0, 2, "52% C 2p, 46% H 1s"], [12.7, 27.8, 4, "52% C 2p, 46% H 1s"], [12.8, 32.4, 3, "75% C 2p, 21% H 1s"], [13.0, 27.6, 2, "57% C 2p, 35% H 1s"], [13.3, 30.5, 2, "74% C 2p"], [13.6, 30.2, 1, "73% C 2p"], [14.5, 26.7, 4, "66% C 2p, 30% H 1s"], [15.0, 24.6, 2, "65% C 2p, 29% H 1s"], [15.3, 22.8, 2, "64% C 2p, 28% H 1s"], [15.7, 22.3, 3, "65% C 2p, 25% H 1s"], [16.0, 21.1, 1, "61% C 2p"], [20.1, 34.2, 4, "39% C 2s, 36% H 1s"], [20.6, 31.2, 2, "37% C 2s, 31% H 1s"], [23.9, 35.5, 4, "60% C 2s, 29% H 1s"], [24.3, 32.0, 2, "59% C 2s, 27% H 1s"], [279.2, 435.5, 12, "99% C 1s", "DFT's"]], "BEB_cross_section_Å²": {"8 eV": 0.114, "10 eV": 0.491, "12 eV": 1.27, "15 eV": 3.59, "20 eV": 8.85, "30 eV": 16.2, "50 eV": 21.6, "70 eV": 22.4, "100 eV": 21.4, "200 eV": 16.5, "500 eV": 9.44, "1000 eV": 5.67}, "its_peak": {"eV": 68, "Å²": 22.4}, "BEB_rate_coefficient_for_Maxwellian_electrons_m³_per_s": {"kT = 2 eV": 8.3e-16, "kT = 3 eV": 5.6e-15, "kT = 5 eV": 3.3e-14, "kT = 10 eV": 1.6e-13}, "agreement": "Its first level, at 7.39 eV, is 7% above ωB97M-V's vertical ionisation energy. Its peak is 11% above that on Hartree–Fock's levels, and its rate at kT = 3 eV is 7% above theirs."}, "in_ωB97M-V": {"dipole_moment_D": 0.68, "mean_polarisability_Å³": 16.1}, "atoms_in_ωB97X-D3(BJ)_Å": "Si 0.000 0.000 0.000; C -1.083 -1.449 2.247; C -1.289 -0.213 1.364; H -1.860 -1.534 3.024; H -1.105 -2.376 1.652; H -0.108 -1.417 2.761; H -2.289 -0.235 0.898; H -1.269 0.705 1.982; C 0.777 2.015 -1.913; C -0.290 1.648 -0.875; H 0.563 2.979 -2.401; H 0.845 1.250 -2.704; H 1.775 2.094 -1.451; H -1.290 1.624 -1.342; H -0.346 2.430 -0.094; C 1.986 1.057 1.763; C 1.741 -0.055 0.731; H 1.280 0.984 2.607; H 3.005 1.013 2.180; H 1.856 2.056 1.316; H 1.904 -1.045 1.189; H 2.474 0.018 -0.091", "run_times": ["ωB97X-D3(BJ) relaxations of a neutral species, with its vibrations, and its single points in four functionals and with spin–orbit coupling, and its ions at that structure, its Hartree–Fock orbitals and its dipole in small fields, in PySCF (22 atoms): 720 s on 8 vCPUs (Intel Xeon).", "ωB97X-D3(BJ) single points of a neutral and its cation, with the neutral's Hartree–Fock orbitals and G0W0 levels, in PySCF (22 atoms): 155 s on 8 vCPUs (Intel Xeon)."]}